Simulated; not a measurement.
{"formula": "Ti2NbZn", "space_group": "I4/mmm", "property": "magnetic moments under pressure", "method": {"name": "r²SCAN, from cells of slightly less and more volume with the shape and atoms relaxed, at 0 K", "program": "dft", "known_error": "In our tests of r²SCAN on three strongly magnetic metals, the net moment's fall with pressure was within 12% of the measured one in two of them, but three times too small in YFe₂, and in 29 crystals whose d ln m/d ln V was 1 or more, another meta-GGA found no magnetic order in half, and typically differed by a factor of two in the rest."}, "caution": "The crystal's structure or ground state is in some doubt; see the notes after the results.", "structure": {"cell": {"a": 3.967, "c": 8.346}, "sites": [["Ti", "4d", 0, 0.5, 0.25], ["Nb", "2a", 0, 0, 0], ["Zn", "2b", 0, 0, 0.5]], "relaxed_in": "r²SCAN", "starting_structure": "a calculated one, made by putting other elements into a structure from the Materials Project or the Crystallography Open Database and relaxing it with the learned potential PET-OMat"}, "values": {"log_moment_slope_with_log_volume": 7.71, "hydrostatic_bulk_modulus_GPa": 125}, "ground_state": {"method": "r²SCAN", "program": "dft", "energy_above_hull_meV_per_atom": 55, "magnetic_order": "ferromagnetic", "kind_of_order_is_decided_in_this_method": false}, "notes_on_the_results": {"notes": ["With 2% less and more volume (steps of 0.02 in ln V), and the shape and atoms relaxed, in the same magnetic order, the pressure changes by +2.57 and −2.42 GPa, which is a bulk modulus of 125 GPa. Each 1% of volume changes a by 0.30% and c by 0.39%.", "The integral of the spin density's size, which is 0.24 μB per atom, changes by −18.41% when squeezed and by +12.42% when stretched, so d ln m/d ln V is 7.71. The net moment changes by −0.099 and +0.050 μB per formula unit.", "The remaining notes are on the crystal's structure and ground state.", "The magnetic order is undecided, since the lowest states are too close to rank with confidence. DFT often gives a metal weak moments that the real one lacks, so this one's may not be real."]}, "run_times": {"this_property": ["r²SCAN relaxation in a fixed cell, 7 runs (4 atoms, 3,200 k-points, spin-polarised, 1 step): 7 to 21 s each on 16 vCPUs, summing to 90 s."]}}